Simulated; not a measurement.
{"formula": "K2SnS2", "space_group": "P2_1/c", "property": "orbital make-up of the electronic states", "method": {"name": "r²SCAN+rVV10, with Löwdin's projections of the states", "program": "our DFT code", "known_error": "In our tests on 61 crystals, our DFT code and VASP agreed within 0.05 eV on a centre and 1 point on a share nine times in ten, but another choice of orbitals often changes a share by 10 to 60% of itself, and typically moves a centre by 0.1 eV, or by 0.3 for an early metal's d and 0.7 for a metal's p."}, "notes": ["Our DFT code projects the states on free atoms' orbitals, made orthogonal by Löwdin's method, and our own script averages over energy, so counts and shares are approximate.", "A shell's centre is the mean energy of the middle 80% of its filled states, over all its element's atoms, and its marks are the means around their 10% and 90% points. Its count includes its share of the bonds, so a formally empty shell has one too.", "Energies are from the valence-band top, and states are counted down to −17 eV. A shell may have gaps between its marks, so its centre is a mean and needn't be a level. Weight in a distant band can pull a mark far out, and the centre too.", "The shares of the highest filled and the lowest empty state are means over any states that are degenerate with them. Those within 0.3 eV can differ, since a flatter band nearby can outweigh that state.", "The rest of the states lies in shells that aren't named, such as most elements' outer s, or in no orbital, as between the atoms. Most metals' empty p shells aren't projected on, so their neighbours' counts and shares take in part of that weight.", "These states are calculated without spin–orbit coupling, which would split Sn 5p.", "The remaining notes are on the crystal's structure and ground state.", "The gap in r²SCAN+rVV10 is typically 20 to 30% too narrow, by our tests."], "structure": {"cell": {"a": 10.209, "b": 7.988, "c": 7.825, "beta": 106.45}, "sites": [["K", "4e", 0.0395, 0.2364, 0.0223], ["K", "4e", 0.3174, 0.636, -0.0046], ["Sn", "4e", 0.3501, 0.14, 0.934], ["S", "4e", 0.147, 0.5452, 0.282], ["S", "4e", 0.4625, 0.5455, 0.7008]], "relaxed_in": "r²SCAN+rVV10", "starting_structure": "a calculated one from the Alexandria database"}, "values": {"filled_shells": {"K 3p": {"electrons_per_atom": 6.0, "centre_eV": -13.79, "lower_mark_eV": -14.1, "upper_mark_eV": -13.4}, "Sn 5s": {"electrons_per_atom": 1.6, "centre_eV": -5.67, "lower_mark_eV": -10.3, "upper_mark_eV": -0.6}, "Sn 5p": {"electrons_per_atom": 2.0, "centre_eV": null, "lower_mark_eV": null, "upper_mark_eV": -0.4}, "S 3p": {"electrons_per_atom": 5.0, "centre_eV": -1.93, "lower_mark_eV": -4.3, "upper_mark_eV": -0.8}}, "shares_within_0.3_eV_of_the_valence_band_top_percent": {"S 3p": 53, "Sn 5p": 26, "Sn 5s": 14, "the rest": 6}, "shares_within_0.3_eV_of_the_conduction_band_bottom_percent": {"Sn 5p": 64, "S 3p": 14, "Sn 5s": 1, "the rest": 21}, "shares_of_the_highest_filled_state_percent": {"S 3p": 43, "Sn 5p": 38, "Sn 5s": 12, "the rest": 7}, "shares_of_the_lowest_empty_state_percent": {"Sn 5p": 65, "S 3p": 13, "the rest": 22}}, "ground_state": {"method": "r²SCAN+rVV10", "program": "our DFT code", "energy_above_hull_meV_per_atom": 60, "magnetic_order": "none"}, "notes_on_the_results": {"notes": ["Part of Sn 5p lies far down, among the s bands, which pull its lower mark down to −11.9 eV, and can pull its centre too, which comes out at −3.33 eV, so neither is given as a value.", "The highest energy at which K 3p holds most of the states is −13.42 eV, and the next band begins 0.45 eV above that."]}, "run_times": {"this_property": ["Our DFT code, r²SCAN+rVV10 single point with density of states (20 atoms, 48 k-points, 336-point k-mesh for the density of states): 98 s on 16 vCPUs (Intel Xeon)."]}}